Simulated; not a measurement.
{"formula": "K2Mg(SeO3)2", "space_group": "R-3m", "property": "orbital make-up of the electronic states", "method": {"name": "r²SCAN, with Löwdin's projections of the states", "program": "our DFT code", "known_error": "In our tests on 61 crystals, our DFT code and VASP agreed within 0.05 eV on a centre and 1 point on a share nine times in ten, but another choice of orbitals often changes a share by 10 to 60% of itself, and typically moves a centre by 0.1 eV, or by 0.3 for an early metal's d and 0.7 for a metal's p."}, "notes": ["Our DFT code projects the states on free atoms' orbitals, made orthogonal by Löwdin's method, and our own script averages over energy, so counts and shares are approximate.", "A shell's centre is the mean energy of the middle 80% of its filled states, over all its element's atoms, and its marks are the means around their 10% and 90% points. Its count includes its share of the bonds, so a formally empty shell has one too.", "What a shell has below the lowest energy that is counted, as in the 2s bands of N, O and F, is left out, so its count can be short.", "Energies are from the valence-band top, and states are counted down to −12 eV, or −17 for K 3p. A shell may have gaps between its marks, so its centre is a mean and needn't be a level. Weight in a distant band can pull a mark far out, and the centre too.", "The shares of the highest filled and the lowest empty state are means over any states that are degenerate with them. Those within 0.3 eV can differ, since a flatter band nearby can outweigh that state.", "The rest of the states lies in shells that aren't named, such as most elements' outer s, or in no orbital, as between the atoms. Most metals' empty p shells aren't projected on, so their neighbours' counts and shares take in part of that weight.", "These states are calculated without spin–orbit coupling, which would split Se 4p.", "The remaining notes are on the crystal's structure and ground state.", "The gap in r²SCAN is typically 20 to 30% too narrow, by our tests."], "structure": {"cell": {"a": 5.533, "c": 18.479}, "sites": [["K", "6c", 0, 0, 0.194], ["Mg", "3a", 0, 0, 0], ["Se", "6c", 0, 0, 0.3682], ["O", "18h", 0.1612, 0.8388, 0.5936]], "relaxed_in": "r²SCAN", "starting_structure": "a calculated one, made by putting other elements into a structure from the Materials Project or the Crystallography Open Database and relaxing it with the learned potential PET-OMat"}, "values": {"filled_shells": {"K 3p": {"electrons_per_atom": 6.0, "centre_eV": -11.74, "lower_mark_eV": -12.0, "upper_mark_eV": -11.4}, "Se 4p": {"electrons_per_atom": 2.2, "centre_eV": -4.57, "lower_mark_eV": -6.1, "upper_mark_eV": -0.8}, "O 2p": {"electrons_per_atom": 5.0, "centre_eV": -2.28, "lower_mark_eV": -5.6, "upper_mark_eV": -0.4}}, "shares_within_0.3_eV_of_the_valence_band_top_percent": {"O 2p": 73, "Se 4p": 13, "the rest": 14}, "shares_within_0.3_eV_of_the_conduction_band_bottom_percent": {"Se 4p": 48, "O 2p": 30, "the rest": 22}, "shares_of_the_highest_filled_state_percent": {"O 2p": 72, "Se 4p": 15, "the rest": 14}, "shares_of_the_lowest_empty_state_percent": {"Se 4p": 46, "O 2p": 31, "the rest": 23}}, "ground_state": {"method": "r²SCAN", "program": "our DFT code", "energy_above_hull_meV_per_atom": 0, "magnetic_order": "none"}, "notes_on_the_results": {"notes": ["The highest energy at which K 3p holds most of the states is −11.41 eV, and the next band begins 0.90 eV above that."]}, "run_times": {"this_property": ["Our DFT code, r²SCAN single point with density of states (11 atoms, 6×6×6 k-mesh, 12×12×12 k-mesh for the density of states): 16 s on 16 vCPUs (Intel Xeon)."]}}